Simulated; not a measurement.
{"formula": "ScIn", "space_group": "Cmcm", "property": "plasma frequency and Fermi velocity", "method": {"name": "r²SCAN", "program": "The DFT code and BoltzTraP2 26.3.1", "known_error": "In our tests on 28 metals, its plasma frequencies missed the measured ones by 13% in the median and were mostly too high, most of all in the magnets Fe and FeSn, at 1.7 and 2.6 times the measured."}, "notes": ["BoltzTraP2 interpolated the bands from 479 irreducible k-points. The sums over the Fermi surface are at 300 K, without spin–orbit coupling. The plasma frequency is Drude's, unscreened. All electrons are taken to have one mean free path λ, which isn't calculated. Correlations that make electrons heavier are left out.", "These are the figures of the magnetic order that is given, and can change much with that order."], "caution": "The crystal's structure or ground state is in some doubt; see the notes after the results.", "values": {"plasma_frequency_eV": 3.24, "rms_fermi_velocity_1e5_m_per_s": 3.79, "resistivity_times_mean_free_path_1e-16_ohm_m2": 20.4, "lowest_plasma_frequency_eV": 1.73, "highest_plasma_frequency_eV": 3.87, "resistivity_times_mean_free_path_along_best_axis_1e-16_ohm_m2": 15.3, "resistivity_times_mean_free_path_along_worst_axis_1e-16_ohm_m2": 52.0, "spin_polarisation_of_current_percent": -32}, "structure": {"cell": {"a": 8.824, "b": 7.321, "c": 5.745}, "sites": [["Sc", "8g", 0.1951, 0.3341, 0.25], ["In", "4a", 0, 0, 0], ["In", "4c", 0, 0.6497, 0.25]], "relaxed_in": "r²SCAN", "starting_structure": "a guess, made by putting other elements into a known structure and scaling its cell"}, "ground_state": {"method": "r²SCAN", "program": "dft", "energy_above_hull_meV_per_atom": 119, "magnetic_order": "ferromagnetic"}, "notes_on_the_results": {"notes": ["The plasma frequency is 3.87 eV along c, 3.68 along b and 1.73 along a, with a root mean square of 3.24.", "The resistivity times λ is 15.3 × 10⁻¹⁶ Ω m² along b, 16.0 along c and 52.0 along a, with a harmonic mean of 20.4.", "The mean plasma frequency is 1.88 eV for the majority spin and 2.64 eV for the minority spin, which add in squares. In these sums the two spins have 0.42 and 0.23 states per eV and atom, with root-mean-square velocities of 2.75 and 5.15 × 10⁵ m/s. With one relaxation time, the current's spin polarisation is 32%, in favour of the minority spin.", "The remaining notes are on the crystal's structure and ground state.", "The crystal lies 119 meV per atom above another structure of this formula, one from the Materials Project in space group P4/mmm.", "DFT often gives a metal weak moments that the real one lacks, so this one's may not be real."]}, "run_times": {"this_property": ["r²SCAN single point with band energies, 5 runs (8 atoms, 504 k-points, spin-polarised): from 14 s (bands at 200 k-points) to 49 s (bands at 320 k-points) on 16 vCPUs, summing to 2.8 min.", "BoltzTraP2, band interpolation and Boltzmann transport, 3 runs (8 atoms, 14 bands): from 5 s (76 irreducible k-points) to 6 s (200 irreducible k-points) on 4 vCPUs (Intel Xeon), summing to 16 s.", "Together these used 46 vCPU-minutes."]}}